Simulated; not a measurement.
{"formula": "Mg2SnTa2O8", "space_group": "C2/c", "property": "relaxed structure and formation energy", "method": {"name": "r²SCAN", "program": "dft", "known_error": "On oxides and halides in our tests, it missed measured formation enthalpies by 0.07 eV per atom and volumes by 1% on average. Its competing phases and elements may have used any of our builds. Put on one zero, their energies agreed within 0.13 meV per atom in nine of ten, but about one magnetic run in fifty ended in another state."}, "notes": ["A learned potential took the relaxation's first steps, and DFT finished it. No distortion of lower symmetry was looked for, except any that an order of spins or orbitals brings, so the crystal may be unstable against one.", "The values with spin–orbit coupling rest on a further run, with no atom moved. All the others leave it out.", "The hull is built from a list of measured and predicted phases of these elements, in the same method. Most of those were relaxed by a learned potential and then loosely by DFT, which in a few left the potential's cell as it was.", "In our tests the cohesive energies of 22 transition metals missed by 0.4 eV per atom on average, and a compound carries its elements' errors in proportion.", "A label such as O1 counts that element's sites, in the structure's order.", "Our list of phases has no other structure of this formula, so none was compared.", "The relaxed crystal is itself among the listed phases, one from the Materials Project.", "In a wide-gap oxide of Ti, V, Nb, Ta, Mo or W, the gap in r²SCAN is typically 0 to 15% below the measured edge of absorption, by our tests."], "values": {"formation_energy_eV_per_atom": -2.756, "energy_above_hull_meV_per_atom": 100, "cohesive_energy_eV_per_atom": 6.24, "band_gap_eV": 3.24, "gap_is_direct": false, "least_direct_gap_eV": 3.33, "density_g_per_cm3": 6.71, "volume_Å3_per_atom": 12.52, "magnetic_order": "none", "formation_energy_with_spin_orbit_eV_per_atom": -2.751, "band_gap_with_spin_orbit_eV": 3.15, "least_direct_gap_with_spin_orbit_eV": 3.25, "dimensions_of_bonding": 3, "is_polar": false, "nearest_neighbours_Å": {"Ta–O": 1.84, "Mg–O": 1.99, "Sn–O": 2.41}, "neighbours": {"Mg": "6 O at 1.99 to 2.45 Å [MgO₆ octahedron, uneven bonds, angles 75 to 111°]", "Sn": "6 O (2 at 2.41, 2 at 2.45 and 2 at 2.51 Å) [SnO₆ octahedron, angles 76 to 115°]", "Ta": "6 O (5 at 1.84 to 2.06 and 1 at 2.41 Å) [TaO₆ octahedron, uneven bonds, angles 71 to 109°]", "O1": "1 Ta at 1.84 Å and 2 Sn at 2.41 and 2.45 Å", "O2": "2 Ta at 1.93 and 2.01 Å (115° apart) and 1 Sn at 2.51 Å", "O3": "3 Mg (1 at 2.01, 1 at 2.25 and 1 at 2.45 Å) and 2 Ta at 2.06 and 2.41 Å", "O4": "1 Ta at 1.95 Å and 3 Mg (1 at 1.99, 1 at 2.02 and 1 at 2.10 Å)"}, "shortest_distances_of_other_pairs_Å": {"Mg–Ta": 2.96, "Mg–Mg": 3.02, "Ta–Ta": 3.32, "Sn–Sn": 3.47, "Sn–Ta": 3.69}, "lowest_mixture_of_other_formulas": [{"formula": "MgTa2O6", "space_group": "Pbcn", "share_of_atoms": 0.462, "formation_energy_eV_per_atom": -3.141, "structure_is_by_analogy": true}, {"formula": "Mg4Ta2O9", "space_group": "P-3c1", "share_of_atoms": 0.385, "formation_energy_eV_per_atom": -3.098, "structure_is_from": "the Materials Project"}, {"formula": "SnO2", "space_group": "P4_2/mnm", "share_of_atoms": 0.115, "formation_energy_eV_per_atom": -1.869, "structure_is_from": "the Materials Project"}, {"formula": "Sn", "share_of_atoms": 0.038}], "energy_above_that_mixture_meV_per_atom": 100}, "structure": {"cell": {"a": 20.743, "b": 5.974, "c": 5.256, "beta": 91.94}, "sites": [["Mg", "8f", 0.2303, 0.1411, 0.2442], ["Sn", "4e", 0, 0.1899, 0.25], ["Ta", "8f", 0.1273, 0.3301, 0.7302], ["O", "8f", 0.0694, 0.1166, 0.6172], ["O", "8f", 0.0852, 0.4151, 0.0371], ["O", "8f", 0.1916, 0.3894, 0.4487], ["O", "8f", 0.1964, 0.1459, 0.8789]], "relaxed_in": "r²SCAN", "before_relaxation": {"source": "a calculated one from the Materials Project", "space_group": "C2/c", "cell": {"a": 20.868, "b": 6.061, "c": 5.332, "beta": 92}, "sites": [["Mg", "8f", 0.2287, 0.1405, 0.2411], ["Sn", "4e", 0, 0.1874, 0.25], ["Ta", "8f", 0.1273, 0.3345, 0.7278], ["O", "8f", 0.0694, 0.1223, 0.6154], ["O", "8f", 0.085, 0.4126, 0.0363], ["O", "8f", 0.1907, 0.3901, 0.4436], ["O", "8f", 0.1967, 0.1473, 0.873]]}}, "notes_on_the_results": {"notes": ["Through its 6 O, Mg shares a face with 1 Ta, edges with 6 Mg, and corners with 6 Ta. Through its 6 O, Sn shares edges with 2 Sn, and corners with 8 Ta. Through its 6 O, Ta shares a face with 1 Mg, edges with 2 Ta, and corners with 6 Mg and 4 Sn.", "The formation energy is relative to hcp Mg, grey Sn, bcc Ta and O₂ molecules.", "The MgTa₂O₆ in the mixture lies 6 meV per atom below a measured form, which is in space group P4_2/mnm (COD 2002433).", "No moments survive from a start with parallel spins.", "The band gap is indirect, from a point near k = (1, 0.28, 0) to the zone-boundary point k = (0.5, 0.5, −0.5). The least direct gap lies at a point near k = (1, 0.33, 0). Here k is in the reciprocal axes of the conventional cell."]}, "run_times": {"relaxation_and_ground_state": ["The learned potential PET-MAD, first guess at the structure, which DFT may not use (26 atoms): 12 s on 4 vCPUs (AMD EPYC).", "r²SCAN single point, 2 runs (26 atoms): 10 s (36 k-points, spin-polarised) and 11 s (120 k-points) on 16 vCPUs (AMD EPYC).", "r²SCAN single point (26 atoms, 25 k-points): 9 s on 4 vCPUs (AMD EPYC).", "r²SCAN relaxation (26 atoms, 36 k-points, 6 steps): 8 s on 16 vCPUs (AMD EPYC).", "r²SCAN single point with band energies, 3 runs (26 atoms, 36 k-points): from 8 s (bands at 17 k-points) to 12 s (bands at 75 k-points) on 16 vCPUs (AMD EPYC), summing to 29 s.", "r²SCAN+SOC single point with band energies (26 atoms, 25 k-points, bands at 12 k-points): 16 s on 16 vCPUs (AMD EPYC).", "Together these used 21 vCPU-minutes."]}}